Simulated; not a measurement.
{"formula": "ZrTi2Fe9", "space_group": "R-3m", "property": "magnetic moments under pressure", "method": {"name": "r²SCAN, from cells of slightly less and more volume with the shape and atoms relaxed, at 0 K", "program": "dft", "known_error": "In our tests of r²SCAN on three strongly magnetic metals, the net moment's fall with pressure was within 12% of the measured one in two of them, but three times too small in YFe₂, and in 29 crystals whose d ln m/d ln V was 1 or more, another meta-GGA found no magnetic order in half, and typically differed by a factor of two in the rest."}, "notes": ["The remaining notes are on the crystal's structure and ground state.", "r²SCAN puts the magnetic metals Cr, Fe and Co too low in energy beside many of their compounds, so one that has been made can seem unstable, most of all where that element is among its competing phases.", "r²SCAN can give a metal moments that are too large, or that the real one lacks, and can choose the wrong order."], "values": {"log_moment_slope_with_log_volume": 0.94, "hydrostatic_bulk_modulus_GPa": 154}, "structure": {"cell": {"a": 4.875, "c": 23.59}, "sites": [["Zr", "3a", 0, 0, 0], ["Ti", "6c", 0, 0, 0.1438], ["Fe", "3b", 0, 0, 0.5], ["Fe", "6c", 0, 0, 0.3331], ["Fe", "18h", 0.1653, 0.8347, 0.2481]], "relaxed_in": "r²SCAN", "starting_structure": "a calculated one from the Alexandria database"}, "ground_state": {"method": "r²SCAN", "program": "dft", "energy_above_hull_meV_per_atom": 25, "magnetic_order": "ferrimagnetic"}, "notes_on_the_results": {"notes": ["With 2% less and more volume (steps of 0.02 in ln V), and the shape and atoms relaxed, in the same magnetic order, the pressure changes by +3.22 and −2.94 GPa, which is a bulk modulus of 154 GPa. Each 1% of volume changes a by 0.34% and c by 0.32%.", "The integral of the spin density's size, which is 2.37 μB per atom, changes by −1.88% when squeezed and by +1.86% when stretched, so d ln m/d ln V is 0.94. The net moment changes by −0.118 and +0.115 μB per formula unit."]}, "run_times": {"this_property": ["r²SCAN relaxation in a fixed cell, 5 runs (12 atoms, 500 k-points, spin-polarised): from 17 s (1 step) to 25 s (3 steps) on 16 vCPUs (AMD EPYC), summing to 1.9 min."]}}